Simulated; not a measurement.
{"formula": "SrSiTeO6", "space_group": "P312", "property": "refractive index and optical absorption", "method": {"name": "r²SCAN by independent particles, moved to HSE06's gap, without excitons, local fields, phonons or spin–orbit coupling", "program": "dft", "known_error": "In our tests on 54 crystals with direct gaps over 1.2 eV, it missed the refractive index measured below the gap by 3% on average, while Abbe numbers were about a quarter too high, and absorption near the edge was often only half the measured."}, "notes": ["If p, d or f levels of Te form a band edge, spin–orbit coupling mixes them, which can brighten a weak or forbidden transition, though not one that parity forbids, and can shrink the spread between polarisations.", "The remaining notes are on the crystal's structure and ground state.", "The gap in r²SCAN is typically 20 to 30% too narrow, by our tests."], "values": {"refractive_index_at_long_wavelengths": 1.76, "electronic_permittivity": 3.1, "refractive_index_at_589_nm": 1.78, "refractive_index_at_589_nm_by_polarisation": {"across c": 1.8, "along c": 1.74}, "birefringence_at_long_wavelengths": 0.058, "birefringence_at_589_nm": 0.063, "abbe_number": 53, "onset_of_direct_absorption_at_1_per_μm_eV": 5.72, "onset_above_band_gap_eV": 0.3, "onset_of_direct_absorption_at_10_per_μm_eV": 6.11, "direct_absorption_at_589_nm_per_μm": 0, "efficiency_of_an_ideal_solar_cell_0.5_μm_thick_by_direct_absorption_percent": 0.0}, "structure": {"cell": {"a": 4.952, "c": 5.44}, "sites": [["Sr", "1a", 0, 0, 0], ["Si", "1d", "1/3", "2/3", 0.5], ["Te", "1f", "2/3", "1/3", 0.5], ["O", "6l", 0.0187, 0.3912, 0.6915]], "relaxed_in": "r²SCAN", "starting_structure": "a calculated one, made by putting other elements into a structure from the Materials Project or the Crystallography Open Database and relaxing it with the learned potential PET-OMat"}, "ground_state": {"method": "r²SCAN", "program": "dft", "energy_above_hull_meV_per_atom": 9, "magnetic_order": "none"}, "notes_on_the_results": {"notes": ["Every transition is moved up by 1.11 eV, which makes the least direct gap 5.60 eV, as in HSE06. The band gap in HSE06 is 5.42 eV, and without phonons nothing is absorbed between the two.", "The transition across r²SCAN's least direct gap, at Γ, is weak: its Kane energy 2|p|²/m is 0.32 eV, as a mean over polarisations (0.48 across c and 0.00 along c). That is summed over the 2 transitions within about 0.03 eV of the lowest. The first transition at that point whose mean Kane energy is 1 eV or more lies 0.33 eV higher.", "Some polarisation reaches 1 per μm at 5.67 eV, and at 5.82 eV all of them do, a spread of 0.15 eV. By axis, it is first reached at 5.67 eV across c and 5.82 eV along c.", "Up to 13 eV, the mean ε₂, smoothed, has 5 peaks, of which the lowest in energy and the most prominent are 2.3 at 6.7 eV, 2.2 at 7.2 eV, 3.9 at 9.9 eV and 5.0 at 11.1 eV.", "The onsets share the error of HSE06's gap. In our tests on crystals other than halides to which it gave 4 to 6 eV, HSE06 missed 14 measured band gaps by 0.4 eV on average, nearly always too narrow, and 28 edges of absorption by as much, either way."]}, "run_times": {"this_property": ["HSE06 single point with band energies (9 atoms, 4×4×4 k-mesh, bands at 3 k-points): 11 s on 16 vCPUs (AMD EPYC).", "r²SCAN single point with independent-particle optics, 2 runs (9 atoms, 150 k-points): 15 s (1 k-point for the optics, 21 empty bands) and 6.8 min (32 empty bands) on 4 vCPUs (AMD EPYC).", "Together these used 31 vCPU-minutes."]}}